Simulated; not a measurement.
{"formula": "Co2Se", "space_group": "Cmcm", "property": "orbital make-up of the electronic states", "method": {"name": "r²SCAN+rVV10, with Löwdin's projections of the states", "program": "our DFT code", "known_error": "In our tests on 61 crystals, our DFT code and VASP agreed within 0.05 eV on a centre and 1 point on a share nine times in ten, but another choice of orbitals often changes a share by 10 to 60% of itself, and typically moves a centre by 0.1 eV, or by 0.3 for an early metal's d and 0.7 for a metal's p."}, "notes": ["Our DFT code projects the states on free atoms' orbitals, made orthogonal by Löwdin's method, and our own script averages over energy, so counts and shares are approximate.", "A shell's centre is the mean energy of the middle 80% of its filled states, over all its element's atoms, and its marks are the means around their 10% and 90% points. Its count includes its share of the bonds, so a formally empty shell has one too.", "Energies are from the Fermi level, and states are counted down to −12 eV, or −17 for Se 4p. A shell may have gaps between its marks, so its centre is a mean and needn't be a level. Weight in a distant band can pull a mark far out, and the centre too.", "Densities of states are of both spins, and are converged to about 5%, except beside narrow peaks and in dips. Those at the Fermi level are averaged over about 0.1 eV, so beside a steep edge they take in its tail.", "The rest of the states lies in shells that aren't named, such as most elements' outer s, or in no orbital, as between the atoms. Most metals' empty p shells aren't projected on, so their neighbours' counts and shares take in part of that weight.", "These states are calculated without spin–orbit coupling, which would split Se 4p.", "The remaining notes are on the crystal's structure and ground state.", "r²SCAN+rVV10 can give a metal moments that are too large, or that the real one lacks, and can choose the wrong order.", "r²SCAN puts the magnetic metals Cr, Fe and Co too low in energy beside many of their compounds, so this crystal's energy above the hull may be too high."], "caution": "The crystal's structure or ground state is in some doubt; see the notes after the results.", "structure": {"cell": {"a": 3.574, "b": 14.639, "c": 3.586}, "sites": [["Co", "4c", 0, 0.051, 0.25], ["Co", "4c", 0, 0.4429, 0.25], ["Se", "4c", 0, 0.6612, 0.25]], "relaxed_in": "r²SCAN+rVV10", "starting_structure": "a calculated one from the Alexandria database"}, "values": {"filled_shells": {"Co 3d": {"electrons_per_atom": 7.7, "centre_eV": -2.54, "lower_mark_eV": -4.8, "upper_mark_eV": -0.6}, "Se 4p": {"electrons_per_atom": 4.5, "centre_eV": -3.78, "lower_mark_eV": -6.0, "upper_mark_eV": -0.9}}, "states_at_the_fermi_level_per_eV_per_atom": 0.75, "mean_states_per_eV_per_atom_in_ranges_from_the_fermi_level": {"−1.5 to 0 eV": 1.13, "−0.3 to 0 eV": 0.85, "0 to 0.3 eV": 0.71, "0 to 1.5 eV": 0.85}, "shares_at_the_fermi_level_percent": {"Co 3d": 73, "Se 4p": 20, "the rest": 6}, "states_at_the_fermi_level_per_eV_per_atom_of_its_element": {"Co 3d": 0.83, "Se 4p": 0.46}}, "ground_state": {"method": "r²SCAN+rVV10", "program": "our DFT code", "energy_above_hull_meV_per_atom": 134, "magnetic_order": "ferromagnetic", "kind_of_order_is_decided_in_this_method": false}, "notes_on_the_results": {"notes": ["Within 1.5 eV of the Fermi level the density of states, per eV and atom and averaged over about 0.1 eV, is highest (1.81) at the lower end of that range. Within 1.5 eV of the Fermi level it is lowest (0.43) at +0.45 eV.", "The remaining notes are on the crystal's structure and ground state.", "The magnetic order is undecided, since the lowest states are too close to rank with confidence."]}, "run_times": {"this_property": ["Our DFT code, r²SCAN+rVV10 single point with density of states (6 atoms, 10×10×10 k-mesh, 6,498-point k-mesh for the density of states, spin-polarised): 2.6 min on 16 vCPUs (Intel Xeon)."]}}